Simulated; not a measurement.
{"series": "The hops that limit the travel of guests between the sites in silicon, at the charge -1", "what_changes": "the guest", "about": "These values are gathered from the members' own records, and the series may have further members that aren't given here. A pair of members is compared in the methods that have both. The methods disagree on it if two put it in opposite orders, each by more than any stated margin, and it's otherwise too close to tell if one is within that margin. Signs are counted likewise. A percentage is null where the mean size is within the margin. Agreement between methods doesn't show that they're right.", "quantities": [{"quantity": "the migration volume, in Å³", "methods_and_checks": ["Plane-wave PAW DFT, from supercells' stresses, with each method on its own lattice. This kind missed its check against measurements. The main methods missed five measured migration volumes, all small, by 93% of their mean size on average. Only one was in a host with a gap, germanium, where r²SCAN has the right sign but over twice the size. No saddle's anisotropy was checked. A migration volume can depend on the supercell's size, mostly in oxides and Ge. In r²SCAN a larger supercell changed 13 of 77 migration volumes by over 10% and 0.5 Å³, with a median of 19% among those. Ten of them were among the 32 in oxides, and two among the five in Ge."], "members": [{"member": "an interstitial As", "note": "The atom that moves most is Si.", "r²SCAN": 1.3, "HSE06": 1.0, "DD-r²SCAN": 1.3}, {"member": "an interstitial B", "r²SCAN": 5.5, "HSE06": 5.5, "PBEsol": 7.2}, {"member": "an interstitial F", "r²SCAN": 0.6, "HSE06": 0.7, "PBEsol": 0.6}, {"member": "an interstitial H", "r²SCAN": -1.0, "HSE06": -0.6, "PBEsol": -0.4}, {"member": "an interstitial N", "r²SCAN": -8.3, "HSE06": -8.2, "PBEsol": -7.8}], "agreement": {"margin": 0.7, "all methods": {"on_each_member's_sign": {"agree": 3, "disagree": 0, "too_close_to_tell": 2}, "on_each_pair's_order": {"agree": 9, "disagree": 0, "too_close_to_tell": 1}}, "HSE06 against r²SCAN": {"on_each_member's_sign": {"agree": 3, "disagree": 0, "too_close_to_tell": 2}, "on_each_pair's_order": {"agree": 9, "disagree": 0, "too_close_to_tell": 1}, "mean_difference": 0.06, "mean_absolute_difference_as_percent_of_the_mean_size": 5.4, "mean_absolute_difference_in_changes_between_members_as_percent_of_their_mean_size": 5.0}, "PBEsol against r²SCAN": {"on_each_member's_sign": {"agree": 2, "disagree": 0, "too_close_to_tell": 2}, "on_each_pair's_order": {"agree": 6, "disagree": 0}, "mean_difference": 0.7, "mean_absolute_difference_as_percent_of_the_mean_size": 18.2, "mean_absolute_difference_in_changes_between_members_as_percent_of_their_mean_size": 12.1}}}]}